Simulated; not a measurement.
{"formula": "SrGe2F11", "space_group": "Ima2", "property": "phonon spectrum", "method": {"name": "harmonic phonons by finite displacements in r²SCAN", "program": "Our DFT code for the forces and phonopy 4.13 for the interpolation, with our own scripts for the force constants and sums", "known_error": "In our tests of r²SCAN, 11 of 136 crystals with a measured structure had an imaginary mode, and in 7 crystals whose lowest mode was at 20i to 73i cm⁻¹, VASP's lay within 9 cm⁻¹ of it."}, "notes": ["The force constants are from frozen waves at 5 distinct wavevectors, on a superlattice that is at least 16 Å across.", "The LO–TO splitting is from Born charges and ε∞ found by perturbation theory in our DFT code with PBEsol, on the crystal as relaxed in PBEsol, so the longitudinal modes and the highest frequency are less sure than the rest.", "The optical frequencies at Γ are without the shift of the longitudinal modes.", "The zone's boundary is listed only where a wave doubles the cell.", "The dispersion's lines are in the reciprocal axes of the conventional cell, and run from Γ up to the wave that doubles the primitive cell. A point with * is interpolated, which is least sure for the lowest branches, and can make a real mode imaginary. At ζ = 0 the longitudinal modes have their shift for that direction.", "A negative frequency is an imaginary one.", "Wavevectors q are in the reciprocal axes of the conventional cell. After ≡ comes the shortest equivalent one.", "The remaining notes are on the crystal's structure and ground state.", "Where the moments lie on non-metals, the gap in r²SCAN can be far narrower than a hybrid functional's.", "r²SCAN can choose the wrong magnetic order, or give one to a crystal that really has none."], "caution": "Some of these results are doubtful; see the notes after them.", "structure": {"cell": {"a": 10.688, "b": 9.776, "c": 8.714}, "sites": [["Sr", "4a", 0, 0, 0], ["Ge", "4b", 0.25, 0.2533, 0.2462], ["Ge", "4b", 0.25, 0.7654, 0.2873], ["F", "4b", 0.25, 0.1078, 0.3843], ["F", "4b", 0.25, 0.1014, 0.6071], ["F", "4b", 0.25, 0.6617, 0.9667], ["F", "8c", 0.1325, 0.1561, 0.8459], ["F", "8c", 0.1328, 0.1617, 0.1462], ["F", "8c", 0.1355, 0.6372, 0.3165], ["F", "8c", 0.1362, 0.6408, 0.6836]], "relaxed_in": "r²SCAN", "starting_structure": "a calculated one from the Alexandria database"}, "values": {"has_imaginary_modes": true, "most_imaginary_frequency_cm-1": -99, "most_imaginary_at": "Γ", "highest_frequency_cm-1": 723, "optical_frequencies_at_gamma_cm-1": [-99, -84, -27, -26, 30, 40, 52, 58, 65, 65, 70, 70, 77, 77, 78, 81, 86, 89, 98, 107, 117, 120, 130, 130, 138, 141, 144, 146, 152, 156, 170, 195, 202, 202, 204, 220, 229, 236, 243, 259, 260, 273, 274, 275, 296, 301, 302, 319, 321, 323, 326, 331, 336, 340, 341, 342, 353, 359, 389, 400, 451, 480, 496, 502, 518, 522, 582, 631, 633, 639, 641, 643, 644, 649, 656, 660, 668, 669, 673, 688, 714], "highest_longitudinal_frequency_at_gamma_cm-1": 716, "frequencies_at_zone_boundary_cm-1": {"q = (0, 0, 1) ≡ (1, 0, 0)": [-98, -82, -62, 34, 36, 38, 44, 46, 57, 65, 68, 69, 74, 77, 82, 86, 88, 97, 99, 105, 107, 110, 111, 114, 116, 119, 135, 142, 143, 149, 151, 153, 169, 172, 184, 198, 202, 204, 221, 230, 237, 243, 257, 260, 271, 274, 276, 296, 303, 303, 312, 316, 322, 322, 327, 336, 340, 342, 345, 355, 358, 394, 401, 451, 479, 486, 497, 522, 523, 537, 636, 639, 641, 643, 643, 644, 647, 650, 654, 665, 688, 714, 715, 723], "q = (1/2, 1/2, 0)": [-98, -83, -34, 35, 36, 40, 47, 48, 50, 56, 58, 63, 68, 68, 75, 78, 83, 89, 97, 98, 99, 104, 106, 108, 118, 133, 135, 136, 140, 144, 146, 152, 164, 170, 194, 195, 202, 204, 221, 229, 238, 244, 258, 260, 273, 275, 278, 297, 304, 307, 314, 320, 325, 326, 327, 331, 339, 345, 350, 354, 357, 394, 400, 451, 479, 495, 510, 515, 523, 547, 637, 638, 641, 644, 646, 646, 650, 654, 666, 670, 688, 689, 708, 716], "q = (0, 1/2, 1/2)": [-95, -94, -28, 24, 25, 44, 50, 54, 56, 57, 64, 70, 73, 75, 79, 87, 91, 91, 94, 99, 100, 106, 115, 118, 124, 124, 128, 133, 141, 142, 146, 148, 151, 171, 172, 175, 235, 237, 241, 242, 243, 244, 244, 246, 280, 282, 295, 300, 300, 309, 312, 313, 326, 327, 334, 337, 338, 340, 353, 356, 358, 361, 423, 427, 493, 501, 508, 509, 527, 543, 639, 639, 641, 642, 645, 647, 651, 652, 664, 664, 687, 688, 705, 711], "q = (1/2, 0, 1/2)": [-95, -95, 22, 22, 33, 33, 54, 54, 58, 58, 63, 63, 76, 76, 83, 83, 91, 91, 98, 98, 107, 107, 112, 112, 124, 124, 126, 126, 141, 141, 148, 148, 167, 167, 171, 171, 236, 236, 240, 240, 243, 243, 248, 248, 278, 278, 297, 297, 305, 305, 316, 316, 329, 329, 332, 332, 338, 338, 356, 356, 359, 359, 425, 425, 498, 498, 509, 509, 534, 534, 640, 640, 643, 643, 645, 645, 651, 651, 663, 663, 688, 688, 708, 708]}, "dispersion_cm-1": {"(ζ, 0, 0)": {"ζ = 0": [-99, -84, -27, -26, 0, 0, 0, 29, 40, 52, 58, 65, 65, 70, 71, 77, 77, 79, 81, 86, 89, 98, 107, 117, 120, 130, 135, 139, 141, 144, 152, 156, 170, 182, 195, 202, 203, 205, 220, 229, 236, 243, 259, 260, 273, 274, 275, 296, 301, 302, 319, 323, 325, 326, 331, 336, 340, 341, 346, 353, 359, 389, 400, 451, 479, 496, 502, 518, 522, 582, 631, 633, 639, 641, 644, 649, 656, 659, 660, 669, 673, 688, 698, 714], "ζ = 1/2*": [-98, -83, -41, 11, 30, 33, 37, 50, 51, 61, 65, 66, 71, 72, 83, 84, 85, 86, 91, 94, 97, 99, 105, 109, 116, 132, 134, 136, 140, 144, 148, 153, 172, 177, 195, 196, 203, 205, 221, 229, 236, 244, 257, 260, 273, 274, 276, 296, 303, 307, 315, 322, 322, 324, 331, 333, 340, 341, 345, 354, 358, 392, 400, 451, 479, 494, 504, 518, 523, 552, 635, 639, 640, 642, 644, 651, 652, 652, 655, 666, 688, 698, 708, 715], "ζ = 1": [-98, -82, -62, 34, 36, 38, 44, 46, 57, 65, 68, 69, 74, 77, 82, 86, 88, 97, 99, 105, 107, 110, 111, 114, 116, 119, 135, 142, 143, 149, 151, 153, 169, 172, 184, 198, 202, 204, 221, 230, 237, 243, 257, 260, 271, 274, 276, 296, 303, 303, 312, 316, 322, 322, 327, 336, 340, 342, 345, 355, 358, 394, 401, 451, 479, 486, 497, 522, 523, 537, 636, 639, 641, 643, 643, 644, 647, 650, 654, 665, 688, 714, 715, 723]}, "(0, ζ, 0)": {"ζ = 0": [-99, -84, -27, -26, 0, 0, 0, 29, 40, 52, 58, 65, 65, 70, 71, 77, 78, 78, 81, 86, 89, 98, 107, 120, 120, 130, 133, 138, 144, 146, 152, 156, 159, 170, 195, 202, 204, 213, 220, 229, 236, 243, 259, 260, 273, 275, 278, 296, 302, 305, 319, 321, 323, 326, 331, 336, 340, 342, 350, 354, 359, 397, 400, 451, 479, 496, 502, 518, 522, 582, 631, 633, 640, 641, 643, 644, 656, 660, 662, 668, 669, 688, 704, 716], "ζ = 1/2*": [-98, -83, -47, 32, 34, 36, 42, 44, 53, 60, 61, 68, 70, 71, 72, 79, 81, 82, 92, 94, 99, 108, 108, 108, 118, 125, 139, 140, 141, 148, 150, 152, 155, 168, 193, 202, 204, 205, 221, 229, 239, 244, 258, 260, 273, 275, 277, 297, 302, 305, 317, 317, 322, 325, 330, 331, 340, 343, 350, 354, 359, 396, 400, 451, 479, 492, 502, 519, 523, 553, 635, 635, 641, 642, 645, 646, 652, 656, 656, 666, 688, 693, 715, 716], "ζ = 1": [-98, -82, -62, 34, 36, 38, 44, 46, 57, 65, 68, 69, 74, 77, 82, 86, 88, 97, 99, 105, 107, 110, 111, 114, 116, 119, 135, 142, 143, 149, 151, 153, 169, 172, 184, 198, 202, 204, 221, 230, 237, 243, 257, 260, 271, 274, 276, 296, 303, 303, 312, 316, 322, 322, 327, 336, 340, 342, 345, 355, 358, 394, 401, 451, 479, 486, 497, 522, 523, 537, 636, 639, 641, 643, 643, 644, 647, 650, 654, 665, 688, 714, 715, 723]}, "(0, 0, ζ)": {"ζ = 0": [-99, -84, -27, -26, 0, 0, 0, 30, 40, 52, 58, 65, 65, 70, 71, 77, 77, 78, 81, 86, 89, 98, 107, 117, 120, 130, 130, 138, 141, 144, 146, 152, 159, 195, 202, 202, 204, 215, 229, 236, 238, 243, 259, 261, 273, 274, 296, 301, 301, 302, 319, 321, 323, 327, 331, 336, 340, 341, 342, 353, 359, 389, 400, 458, 480, 496, 502, 518, 522, 582, 631, 633, 639, 641, 643, 645, 649, 660, 660, 668, 670, 673, 695, 714], "ζ = 1/2*": [-95, -94, -38, -7, 35, 41, 47, 52, 57, 59, 61, 64, 72, 79, 85, 88, 90, 93, 94, 102, 103, 108, 112, 118, 118, 121, 128, 130, 134, 143, 147, 148, 170, 171, 172, 173, 235, 236, 240, 241, 242, 243, 247, 250, 278, 278, 296, 297, 305, 307, 313, 313, 328, 330, 331, 334, 334, 341, 354, 356, 357, 363, 423, 429, 494, 498, 508, 510, 527, 548, 636, 637, 640, 643, 643, 646, 651, 652, 662, 662, 691, 692, 705, 710], "ζ = 1": [-98, -82, -62, 34, 36, 38, 44, 46, 57, 65, 68, 69, 74, 77, 82, 86, 88, 97, 99, 105, 107, 110, 111, 114, 116, 119, 135, 142, 143, 149, 151, 153, 169, 172, 184, 198, 202, 204, 221, 230, 237, 243, 257, 260, 271, 274, 276, 296, 303, 303, 312, 316, 322, 322, 327, 336, 340, 342, 345, 355, 358, 394, 401, 451, 479, 486, 497, 522, 523, 537, 636, 639, 641, 643, 643, 644, 647, 650, 654, 665, 688, 714, 715, 723]}}, "density_of_states": {"bin_width_cm-1": 40, "percent_of_modes": [3, 11, 12, 9, 4, 5, 6, 7, 11, 1, 2, 1, 4, 2, 0, 2, 10, 5, 0], "percent_imaginary": 3.6}, "mean_frequency_cm-1": null, "zero_point_energy_meV_per_atom": null, "vibrational_entropy_J_per_K_mol_atoms": null, "isochoric_heat_capacity_J_per_K_mol_atoms": null}, "ground_state": {"method": "r²SCAN", "program": "our DFT code", "energy_above_hull_meV_per_atom": 67, "magnetic_order": "antiferromagnetic"}, "notes_on_the_results": {"notes": ["There are imaginary modes at 5 of the 5 wavevectors that were calculated. The lowest calculated mode is 99i cm⁻¹ at Γ. It has 100% of its kinetic energy on F. F moves furthest. So the crystal would distort at 0 K, unless zero-point motion prevents it. Heat can make such a structure stable, which harmonic phonons can't show.", "The sums over the modes don't count as values, since they need every mode to be real. With every imaginary mode, which is 3.6% of all, taken as a real one of the same size, the sums over the zone give a mean frequency of 291 cm⁻¹, a zero-point energy of 54.2 meV per atom, and at 298 K an entropy of 27.3 and a heat capacity of 20.4 J/(K·mol of atoms). The lowest gap in the spectrum runs from 458 to 479 cm⁻¹.", "The forces are those of its calculated antiferromagnetic order at 0 K.", "The remaining notes are on the crystal's structure and ground state.", "The crystal's relaxation moved far from the starting structure."]}, "run_times": {"this_property": ["Our DFT code, r²SCAN single point, 204 runs (spin-polarised): from 44 s (28 atoms, 4×4×4 k-mesh) to 4.5 min (56 atoms, 32 k-points) on 16 vCPUs (Intel Xeon), summing to 6.5 h.", "Our DFT code, PBEsol single point (28 atoms, 3×3×3 k-mesh, spin-polarised): 68 s on 4 vCPUs (Intel Xeon).", "Our DFT code, PBEsol single point (28 atoms, 96 k-points, spin-polarised): 50 s on 16 vCPUs (Intel Xeon).", "Our DFT code, PBEsol relaxation (28 atoms, 45 k-points, spin-polarised, 7 steps): 54 s on 16 vCPUs (Intel Xeon).", "Our DFT code, PBEsol single point with band energies, 2 runs (28 atoms, 96 k-points, spin-polarised): 75 s (bands at 35 k-points) and 1.8 min (bands at 80 k-points) on 16 vCPUs (Intel Xeon).", "Our DFT code, PBEsol DFPT permittivity and Born charges with their ground state (28 atoms, 96 k-points, further k-points of its own for the field's response, spin-polarised): 6.1 min on 16 vCPUs (Intel Xeon).", "phonopy, phonon spectrum and thermal properties from given force constants (28 atoms): 7 s on 4 vCPUs (AMD EPYC).", "phonopy, phonon density of states from given force constants (28 atoms): 4 s on 4 vCPUs (AMD EPYC).", "phonopy, phonon dispersion from given force constants (28 atoms): 3 s on 4 vCPUs (AMD EPYC).", "Together these used 107 vCPU-hours."]}}